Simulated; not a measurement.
{"formula": "CaGa2I8", "space_group": "C2/m", "property": "refractive index and optical absorption", "method": {"name": "r²SCAN with spin–orbit coupling, by independent particles, with the shift that would give HSE06's gap without the coupling, and without excitons, local fields or phonons", "program": "dft", "known_error": "In our tests it missed 15 measured gaps of compounds of Tl, Pb or Bi by 0.4 eV on average, mostly too low, and eight refractive indices were 4% too high."}, "notes": ["Each transition is smeared by 0.1 eV, which limits how well an onset is placed.", "Local fields would lower the index and the absorption most for light polarised perpendicular to its chains.", "The onsets share the error of HSE06's gap. In our tests on 31 oxides and halides of Zn, Cd, Ga, In, Ge, Sn or Sb, HSE06's gap was nearly always narrower than the measured one, by 0.55 eV on average.", "The remaining notes are on the crystal's structure and ground state.", "The gap of a halide in r²SCAN+rVV10 is typically 25 to 35% too narrow, by our tests.", "With spin–orbit coupling a gap in r²SCAN+rVV10 is usually too narrow, so it needn't be nearer the real one than the gap without."], "structure": {"cell": {"a": 13.58, "b": 10.096, "c": 6.968, "beta": 97.17}, "sites": [["Ca", "2a", 0, 0, 0], ["Ga", "4i", 0.1998, 0, 0.6535], ["I", "4i", 0.1971, 0, 0.2828], ["I", "4i", 0.3803, 0, 0.7932], ["I", "8j", 0.1041, 0.2041, 0.7575]], "relaxed_in": "r²SCAN+rVV10", "starting_structure": "a calculated one from the Open Quantum Materials Database"}, "values": {"refractive_index_at_long_wavelengths": 2.0, "electronic_permittivity": 4.01, "refractive_index_at_589_nm": 2.09, "refractive_index_at_589_nm_by_polarisation": {"along b": 2.05, "at 6° from c": 2.1, "nearly perpendicular to the bc plane": 2.12}, "birefringence_at_long_wavelengths": 0.057, "birefringence_at_589_nm": 0.066, "abbe_number": 14, "onset_of_direct_absorption_at_1_per_μm_eV": 3.07, "onset_above_band_gap_eV": 0.15, "onset_of_direct_absorption_at_10_per_μm_eV": 3.65, "direct_absorption_at_589_nm_per_μm": 0, "efficiency_of_an_ideal_solar_cell_0.5_μm_thick_by_direct_absorption_percent": 3.8}, "ground_state": {"method": "r²SCAN+rVV10", "program": "dft", "energy_above_hull_meV_per_atom": 9, "magnetic_order": "none"}, "notes_on_the_results": {"notes": ["Every transition is moved up by 0.63 eV, which without the coupling would make the least direct gap 3.22 eV, as in HSE06. The coupling narrows r²SCAN's least direct gap by 0.21 eV, to 2.38 eV, which the shift makes 3.01 eV. It narrows r²SCAN's band gap by 0.27 eV, and the same change turns the 3.18 eV in HSE06 into 2.91 eV.", "Some polarisation reaches 1 per μm at 3.04 eV, and at 3.13 eV all of them do, a spread of 0.09 eV. The first polarisation lies at 25° from c and the last at 15° from a, 87° apart.", "Up to 10 eV, the mean ε₂, smoothed by 0.1 eV, has peaks of 1.9 at 4.0 eV, 6.2 at 6.5 eV and 5.5 at 8.4 eV.", "Sunlight (AM1.5G) offers 2.4 mA/cm² above the band gap of 2.91 eV, of which a film 500 nm thick on a mirror, with no reflection at its front, absorbs 1.6 by direct transitions. With only the radiative loss of a perfect absorber with that gap, a film's efficiency would be 3.8%.", "Without the coupling, by the same functional and shift, absorption would reach 1 per μm at 3.32 eV, which is 0.14 eV above its band gap of 3.18 eV; the spread between polarisations would be 0.14 eV; the index at 589 nm would be 2.08; the Abbe number would be 15.4; a film's efficiency would be 2.2%."]}, "run_times": {"this_property": ["r²SCAN single point, 2 runs (11 atoms): 14 s (24 k-points) and 36 s (90 k-points) on 4 vCPUs (Intel Xeon).", "r²SCAN single point with band energies (11 atoms, 24 k-points, bands at 65 k-points): 17 s on 16 vCPUs (Intel Xeon).", "r²SCAN single point with band energies (11 atoms, 24 k-points, bands at 34 k-points): 39 s on 4 vCPUs (Intel Xeon).", "HSE06 single point with band energies (11 atoms, 30 k-points, bands at 5 k-points): 57 s on 32 vCPUs (Intel Xeon).", "r²SCAN+SOC single point with band energies (11 atoms, 24 k-points, with a search for the band edges over many further k-points): 29 s on 16 vCPUs (Intel Xeon).", "r²SCAN+SOC single point with independent-particle optics (11 atoms, 60 k-points, 480-point k-mesh for the optics, 340 bands): 12 min on 16 vCPUs (Intel Xeon).", "r²SCAN single point with independent-particle optics (11 atoms, 60 k-points, 480-point k-mesh for the optics, 170 bands): 81 s on 16 vCPUs (Intel Xeon).", "r²SCAN single point with independent-particle optics (11 atoms, 32 k-points, 8-point k-mesh for the optics, 170 bands, k·p interpolation between the k-points): 2.8 min on 4 vCPUs (Intel Xeon).", "Together these used 4.6 vCPU-hours."]}}